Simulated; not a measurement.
{"property": "capture of carriers at a defect's level", "host": "α-quartz SiO₂", "formula": "SiO2", "space_group": "P3_221", "defect": "Mg on a site of Si next to Sn on a site of Si", "symbol": "Mg_Si–Sn_Si", "level": "(-1/-2)", "series": ["Capture at the levels of Mg_Si–Sn_Si in α-quartz SiO₂", "Capture at the (-1/-2) level of Mg_Si in α-quartz SiO₂, alone and with a neighbouring defect", "Capture at the (-1/-2) level of Sn_Si in α-quartz SiO₂, alone and with a neighbouring defect"], "method": "Every value is calculated by DFT, and not measured, in our plane-wave PAW DFT code. Each is under its method's name: the screened hybrid HSE06; DD-r²SCAN, which is r²SCAN with a share of 1/ε∞ = 0.417 of unscreened exact exchange; the middle-range hybrid HISS; or plain r²SCAN, whose gap is too narrow. The cell has 144 sites, on r²SCAN's lattice, with one mean-value k-point and smooth cutoffs centred on 510 eV (HSE06 and HISS) and 540 eV (DD-r²SCAN and r²SCAN). Each charge's start came from a search of many sites, shapes and spins in r²SCAN and HSE06, on an earlier build. HSE06 relaxed those starts. To find two states that a downhill path joins, one charge's structure is then given the other charge and relaxed. Each method relaxed both states at those spins, and followed each along the line through the minima, with closed shells kept unpolarised. Lower electronic states were searched for at both minima's structures, and not at the other points. The points take a looser SCF tolerance than the default, which moved a test's energy by under 0.2 meV. Where the carrier leaves its orbital on the defect, the difference of the two curves is extended as a straight line. Levels have Kumagai and Oba's correction (Phys. Rev. B 89, 195205), and count from that method's own band edges. The ions beyond the cell are added, as a second vibration that a point charge displaces, to the relaxation energies, Huang–Rhys factors, light, barriers and cross-sections. Cross-sections follow Alkauskas, Yan and Van de Walle (Phys. Rev. B 90, 075202), on each method's anharmonic curves. All take HSE06's electron–phonon coupling with the bands within 26 meV of the edge, uncorrected for the cell's charge, and a point charge's Sommerfeld factor at HSE06's harmonic mean mass. That analysis is by our own code. There is no spin–orbit coupling, dispersion term, vibrational entropy or narrowing of the gap by vibrations.", "lab_check": {"result": "This kind missed most of the marks that were set before it was compared with measurements. Only its levels passed. The figures are HSE06's, mostly for Si, Ge and GaN, and no gate oxide or silicon nitride was checked.", "levels": "Passed in HSE06 and DD-r²SCAN, and missed in the other two. 55 of 57 were found, and missed by 0.13 eV on average (10% of the gap), and by up to 0.67. DD-r²SCAN's missed by 0.13, HISS's by 0.18 and r²SCAN's by 0.28. Differences within a host missed by 0.14 eV, which is 90% of their mean size, though those over 0.2 eV had the right sign in 93% of pairs. The only three in oxides (Ga₂O₃ and ZnO) were all about 0.4 eV too shallow (34 to 71% of their depth). HSE06's gaps of GaN and AlN are 8% too narrow, and the other hybrids' 5 to 16% too wide. Oxides' gaps may be further off.", "relaxation_energies": "Missed. 20 were too large by 0.17 eV on average (53% of the measured mean), as an offset and not a factor, and the other hybrids' were larger still. In GaN about 0.07 eV of that comes from how the measured ones are defined. Changes within a host were good to 28%, and those over 0.1 eV had the right sign in 96% of pairs. Ten phonon energies were 37% too low, largely as they leave out the ions beyond the cell.", "light": "Missed. All 16 energies were too low, by 0.45 eV on average (17%; DD-r²SCAN's missed by 12% and HISS's by 11%) and by up to 1.3 in ZnO, though changes over 0.2 eV within a host all had the right sign. Ten widths in GaN were within 11% on average, but their order was unreliable.", "cross_sections": "Missed badly. 30 of 44 got a value. The 16 that release under three times their relaxation energy were off by a median factor of 10, and by up to 10⁵. The other 14 were off by a median factor of about 6,000, and by up to 10¹⁰ or more, nearly all too low, as were all 7 at attractive centres.", "barriers": "Missed. The cross-sections' own had a value for only 11, which missed by 0.02 eV on average, or as much as their size. Of the 16 classical barriers on the curves, 8 were under 0.1 eV, and the rest were 0.12 to 2.3 eV. So a high barrier or a small cross-section here doesn't show that the real capture is slow."}, "known_error": "A random sample, of 69 levels of 25 defects, was repeated in HSE06 in a cell about twice as large, at one k-point. In gaps over 2 eV the levels moved by 0.3% of the gap on average, the relaxation energies by 1.5% of their mean and the barriers by 5% of theirs. In narrower gaps those were 1.3%, 7% and 27%, the last mostly in a few cases. Cross-sections typically moved under twofold, but at worst by over 10⁵ (in Ge). By the later, fuller set of those repeats, about one in nine distances between the minima, and one in seven Huang–Rhys factors, moved by 10% or more. Searching 26 crossings in all coordinates changed their barriers by about 20% of their mean, and lowered 5 by over 0.1 eV. In a small cell, VASP's HSE06 repeated 172 sums of the two relaxation energies to 0.3% of their mean in the wider gaps, and to 0.5% in the narrower. In one more it ended in another electronic state, and was 55% higher. A barrier that rests on an extended curve is rough. Searching 61 defects again, with three times the random moves, found a lower state at 7 of their 183 stable charges (4%).", "definitions": "Q is the mass-weighted distance along the straight line from the higher charge's minimum (x = 0) to the lower's (x = 1). A charge's relaxation energy is its energy at the other's structure above its own minimum. Its phonon energy is from the cell's curvature along Q about that minimum, and its Huang–Rhys factor counts the phonons in its relaxation. A barrier on the curves is the least classical energy at which the two states meet, with the carrier at its band's edge. Tunnelling or a crossing off the line can make a real activation energy far lower, and a repulsive centre's field adds to it. Marcus's is (released − λ)²/4λ, for the mean relaxation energy λ, where the two are within twofold. A capture is inverted if it releases more than the final charge's relaxation energy. Light's energies are vertical ones, between the level and that band's edge. They're given where they lie in the gap and both charges keep the carrier on the defect, and don't show that it glows. A width is at half height, for a Gaussian. It takes one vibration along the line for all those in the cell, and so is narrower than they would give wherever soft and stiff ones both take part. A cross-section is for direct capture by many phonons alone, into one final structure, and is the coefficient over √(3kT/m), with the density-of-states mass. It leaves out capture through excited or hydrogen-like states, other vibrations, Auger capture and light, so a real one can be far larger. The carrier is taken to be in its band, though many oxides trap holes by themselves. A host's atom between the sites, with an empty site beside it, has sometimes just swung aside by about 1 Å, with its bonds whole. A small v is a vacancy.", "notes_with_values_in_HSE06_unless_they_name_another_method": ["Some of these results are doubtful; see the notes after them."], "band_gap_eV": {"HSE06": 7.82, "DD-r²SCAN": 10.58, "HISS": 8.97, "r²SCAN": 6.61}, "level_above_valence_band_eV": {"HSE06": 3.35, "DD-r²SCAN": 5.2, "HISS": 4.02, "r²SCAN": 2.6}, "distance_between_the_minima_u½Å": {"HSE06": 4.59, "DD-r²SCAN": 9.61, "HISS": 9.38, "r²SCAN": 4.15}, "longest_move_of_an_atom_Å": {"HSE06": 0.43, "DD-r²SCAN": 0.61, "HISS": 0.59, "r²SCAN": 0.41}, "part_of_each_relaxation_energy_from_ions_beyond_the_cell_eV": 0.33, "states": [{"charge": -1, "net_spin_μB": 1, "structure_in_HSE06": "One Mg lies 0.63 Å from a 4-fold site of Si, with 4 O at 1.82 to 2.01 Å. One Sn lies 0.40 Å from a 4-fold site of Si, with 4 O at 1.90 to 1.93 Å. Those two atoms are 3.29 Å apart.", "relaxation_energy_eV": {"HSE06": 1.17, "DD-r²SCAN": 1.46, "HISS": 1.42, "r²SCAN": 0.89}, "phonon_energy_meV": {"HSE06": 22, "DD-r²SCAN": 16, "HISS": 16, "r²SCAN": 21}, "Huang_Rhys_factor": {"HSE06": 40.0, "DD-r²SCAN": 74.0, "HISS": 73.0, "r²SCAN": 29.0}}, {"charge": -2, "net_spin_μB": 0, "structure_in_HSE06": "One Mg lies 0.35 Å from a 4-fold site of Si, with 4 O at 1.87 to 1.92 Å. One Sn lies 0.31 Å from a 4-fold site of Si, with 4 O at 1.85 to 1.95 Å. Those two atoms are 3.14 Å apart.", "relaxation_energy_eV": {"HSE06": 1.66, "DD-r²SCAN": 1.75, "HISS": 1.77, "r²SCAN": 1.46}, "phonon_energy_meV": {"HSE06": 22, "DD-r²SCAN": 12, "HISS": 13, "r²SCAN": 22}, "Huang_Rhys_factor": {"HSE06": 63.0, "DD-r²SCAN": 120.0, "HISS": 110.0, "r²SCAN": 53.0}}], "electron_capture": {"reaction": "Mg_Si–Sn_Si(-1) + e⁻ → Mg_Si–Sn_Si(-2)", "centre": "repulsive", "energy_released_eV": {"HSE06": 4.48, "DD-r²SCAN": 5.39, "HISS": 4.95, "r²SCAN": 4.0}, "barrier_on_the_curves_eV": {"HSE06": 0.94, "DD-r²SCAN": "over 2.5", "HISS": "over 2.5", "r²SCAN": 0.84}, "Marcus's_barrier_eV": {"HSE06": 1.66, "DD-r²SCAN": 2.22, "HISS": 1.76, "r²SCAN": 1.7}, "emitted_light_eV": {"HSE06": 2.82, "DD-r²SCAN": 3.64, "HISS": 3.18, "r²SCAN": 2.54}, "its_width_at_0_K_eV": {"HSE06": 0.67, "DD-r²SCAN": 0.55, "HISS": 0.56, "r²SCAN": 0.65}, "absorbed_light_that_frees_the_carrier_eV": {"HSE06": 5.64, "DD-r²SCAN": 6.85, "HISS": 6.37, "r²SCAN": 4.9}, "doubts_on_the_cross_section": "A point charge overstates the repulsion of so heavy or weakly screened a carrier.", "direct_multiphonon_cross_section_at_300_K_cm²": {"HSE06": "under 1e-24", "r²SCAN": "under 1e-24"}, "in_HSE06": {"coupling_eV_per_u½Å": 0.0006, "coupling_taken_at": "Mg_Si–Sn_Si(-2)", "Sommerfeld_factor_at_300_K": 3.5e-05}}, "hole_capture": {"reaction": "Mg_Si–Sn_Si(-2) + h⁺ → Mg_Si–Sn_Si(-1)", "centre": "attractive", "energy_released_eV": {"HSE06": 3.35, "DD-r²SCAN": 5.2, "HISS": 4.02, "r²SCAN": 2.6}, "barrier_rests_on_an_extended_curve_in": "DD-r²SCAN and HISS", "barrier_on_the_curves_eV": {"HSE06": "not found, as the level stops moving", "DD-r²SCAN": "over 2.5", "HISS": "1.9 to over 2.5, by where the extension begins", "r²SCAN": "not found, as the level stops moving"}, "Marcus's_barrier_eV": {"HSE06": 0.66, "DD-r²SCAN": 2.0, "HISS": 0.92, "r²SCAN": 0.43}, "emitted_light_eV": {"HSE06": 2.18, "DD-r²SCAN": 3.73, "HISS": 2.6, "r²SCAN": 1.71}, "its_width_at_0_K_eV": {"HSE06": 0.52, "DD-r²SCAN": 0.51, "HISS": 0.51, "r²SCAN": 0.5}, "absorbed_light_that_frees_the_carrier_eV": {"HSE06": 5.0, "DD-r²SCAN": 6.94, "HISS": 5.79, "r²SCAN": 4.06}, "no_cross_section": "The curves give none."}, "agreement_between_methods": {"the_level_lies": {"in the gap's lower half": "HSE06, DD-r²SCAN, HISS and r²SCAN"}, "the_electron's_capture_is": {"inverted": "HSE06, DD-r²SCAN, HISS and r²SCAN"}, "the_hole's_capture_is": {"inverted": "HSE06, DD-r²SCAN, HISS and r²SCAN"}, "range_of_λ_among_the_hybrids_as_percent_of_its_mean": 13}, "atoms_in_HSE06": {"orbital_that_takes_the_carrier": "By Löwdin's projections at x = 0.5 and one k-point, which can make like atoms differ, it has 59% on O7 (mostly p) and 28% on O4 (mostly p), and 0% on the half of the atoms that is furthest from the defect.", "bonds_and_near_distances_that_change_most_Å_from_-1_to_-2": ["O4–O7 2.31 → 2.99", "O7–Mg1 2.011 → 1.923", "O7–Sn1 1.933 → 1.851", "Si1–O4 1.596 → 1.547", "O1–Mg1 1.822 → 1.867", "O2–Mg1 1.848 → 1.885", "O3–Sn1 1.904 → 1.931"], "columns": "atom | place at x = 0, in Å from the defect's middle | move to x = 1, in Å | moments at x = 0 and 1, in μB | Bader charges likewise", "nearest_atoms": ["Mg1 | 1.33 0.40 -0.88 | -0.15 -0.23 0.12 | 0.00 0.00 | 1.75 1.74", "Sn1 | -1.33 -0.40 0.88 | 0.01 0.04 0.17 | 0.02 0.00 | 2.58 2.53", "O1 | 2.93 0.55 -0.02 | 0.00 -0.12 -0.14 | 0.00 0.00 | -1.66 -1.66", "O2 | 0.01 1.67 -1.11 | 0.12 0.02 -0.02 | 0.00 0.00 | -1.66 -1.66", "O3 | -2.62 0.30 -0.34 | 0.04 0.03 0.09 | 0.00 0.00 | -1.49 -1.51", "O4 | 0.83 -1.11 -1.94 | 0.10 0.10 -0.27 | 0.32 0.00 | -1.39 -1.66", "O5 | -1.40 0.84 2.35 | -0.17 0.07 0.15 | 0.01 0.00 | -1.50 -1.52", "O6 | -2.16 -1.92 1.72 | -0.17 0.03 -0.03 | 0.00 0.00 | -1.51 -1.53", "O7 | 0.45 -0.93 0.34 | 0.01 0.15 0.40 | 0.60 0.00 | -0.88 -1.30", "Si1 | 1.81 -2.26 -2.45 | 0.04 0.06 -0.12 | 0.02 0.00 | 3.33 3.32"]}, "curves_in_HSE06": {"columns": "x | Q in u½Å | the cell's energy in eV above its own minimum, of Mg_Si–Sn_Si(-1) | of Mg_Si–Sn_Si(-2). Brackets mark a point that the curve leaves out, as one charge's electrons are changing their state there or before it, and a dash one that wasn't obtained.", "points": ["-1.08 | -4.95 | 2.592 | (7.574)", "-0.86 | -3.93 | 1.456 | 5.857", "-0.62 | -2.84 | 0.655 | 4.155", "-0.37 | -1.68 | 0.196 | 2.721", "0.00 | 0.00 | 0.000 | 1.327", "0.25 | 1.15 | 0.069 | 0.713", "0.50 | 2.29 | 0.252 | 0.308", "0.75 | 3.44 | 0.519 | 0.076", "1.00 | 4.59 | 0.833 | 0.000", "1.34 | 6.14 | 1.295 | 0.139", "1.70 | 7.81 | (1.914) | 0.607", "2.06 | 9.45 | – | 1.409", "2.43 | 11.14 | – | 2.605"]}, "repeats": {"HSE06_in_72_sites_at_one_k_point": {"note": "An atom ended 0.3 Å from its start.", "level_above_valence_band_eV": 3.16, "distance_u½Å": 3.59, "relaxation_energies_eV": [1.04, 1.46], "barriers_eV": {"electron": 1.3, "hole": "not found, as the level stops moving"}, "sum_of_that_cell's_own_two_relaxation_energies_at_those_structures_eV": {"HSE06 in our DFT code": 1.667, "HSE06 in VASP 6.6.1, at 600 eV": 1.662, "the RPA on HSE06's orbitals, in our DFT code, for which one k-point is rough, above all in a narrow gap": 1.551}}, "HSE06_in_288_sites_at_one_k_point": {"level_above_valence_band_eV": 3.31, "distance_u½Å": 5.06, "relaxation_energies_eV": [1.12, 1.65], "barriers_eV": {"electron": 0.95, "hole": "not found, as the level stops moving"}, "cross_sections_at_300_K_cm²": {"electron": "under 1e-24"}}}, "host_crystal": {"primitive_cell_Å": ["4.9192 0.0000 0.0000", "-2.4596 4.2602 0.0000", "0.0000 0.0000 5.4160"], "supercell_matrix": [[-2, 1, 0], [-2, -3, 0], [2, 1, 2]], "nearest_image_Å": 13, "means_over_directions_in_r²SCAN": {"optical_permittivity": 2.4, "static_permittivity": 4.5, "mean_longitudinal_optical_phonon_meV": 124}, "masses_of_one_band_and_valley_in_HSE06": {"electron": {"density_of_states": 0.49, "harmonic_mean": 0.49}, "hole": {"density_of_states": 4.2, "harmonic_mean": 3.0}}}, "notes_on_the_results": {"notes_with_values_in_HSE06_unless_they_name_another_method": ["This Mg_Si–Sn_Si(-2) lies 0.04 eV above the lowest that was found at that charge. The level between the two charges' lowest states is at 3.31 eV from the valence band's edge.", "In HSE06 and r²SCAN the level stops moving along the line before it reaches the valence band. An excited state, which an extended curve may follow, or other motions could still take it there, so this doesn't show that holes are captured slowly.", "In DD-r²SCAN and HISS an atom ended over 0.25 Å from its start, so the values are for another structure than HSE06's.", "In DD-r²SCAN an atom moves by over 0.6 Å, so one straight vibration describes the change only roughly.", "In HISS the range of the hole's barrier includes an extension from a point at which two orbitals seem to mix, which tends to be too high.", "A level that involves a strongly relaxed state can depend on the cell. "]}, "run_times": ["HSE06 relaxation and search for lower electronic states in our DFT code, 3 runs (144 atoms): 21 to 22 s each on one H200.", "HSE06 in our DFT code: both charges' relaxations, the points of both curves, and the searches for lower electronic states, 3 runs (72 to 288 atoms): 96 to 378 s each on one H200.", "HSE06 relaxation of the perfect supercell, and band edges in the primitive cell, in our DFT code, 3 runs (72 to 288 atoms): 14 to 18 s each on one H200.", "HSE06 electron–phonon couplings with the band edges in our DFT code, 2 runs (144 to 288 atoms): 125 to 352 s each on one H200.", "DD-r²SCAN in our DFT code: both charges' relaxations, the points of both curves, and the searches for lower electronic states (144 atoms): 282 s on one H200.", "DD-r²SCAN relaxation of the perfect supercell, and band edges in the primitive cell, in our DFT code (144 atoms): 14 s on one H200.", "HISS in our DFT code: both charges' relaxations, the points of both curves, and the searches for lower electronic states (144 atoms): 280 s on one H200.", "HISS relaxation of the perfect supercell, and band edges in the primitive cell, in our DFT code (144 atoms): 24 s on one H200.", "r²SCAN in our DFT code: both charges' relaxations, the points of both curves, and the searches for lower electronic states (144 atoms): 668 s on 32 vCPUs (Intel Xeon).", "r²SCAN relaxation of the perfect supercell, and band edges in the primitive cell, in our DFT code (144 atoms): 10 s on 32 vCPUs (AMD EPYC).", "two points in the RPA on HSE06's orbitals in our DFT code, in the small cell, 2 runs (72 atoms): 124 to 199 s each on one H200."]}